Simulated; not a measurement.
{"formula": "K2UPu2S6", "space_group": "C2/m", "property": "electric field gradients and quadrupole couplings", "method": {"name": "r²SCAN+rVV10", "program": "dft", "known_error": "In our tests on 74 crystals, none a known magnet or with a U, 83 quadrupole couplings lay typically 10% from the measured ones, but small ones can be far off, and in four salts with nearly degenerate d orbitals Fe's Mössbauer splittings were mostly 1.6 to 3 times too large."}, "notes": ["The gradients are for atoms at rest. Vzz is the tensor's principal value of largest size. A coupling is the size of eQVzz/h, for the isotope's tabulated quadrupole moment Q (Stone, IAEA, INDC(NDS)-0833, 2021). A site's number counts its element's sites in the structure's order.", "Spin–orbit coupling is left out, which can move the gradients at and beside U and Pu. In our tests it moved some heavy elements' by next to nothing, and Bi's in Bi₂Se₃ by over half.", "The gradients are those of the magnetic state, whose order, uneven filling of the orbitals or slight distortion can give a site a gradient or an asymmetry that the structure's symmetry forbids. Where it makes a site's atoms differ, the largest is given. An NQR line leaves out the hyperfine field of that order, which would split it.", "The remaining notes are on the crystal's structure and ground state.", "A partly filled 5f shell has several states in r²SCAN, and a calculation can end in one that is up to 0.1 eV per atom above the lowest, with another gap and another ranking of the magnetic orders.", "The ground state's moments on uranium and plutonium are the spins alone, without the orbital moments that spin–orbit coupling brings. The real moments on uranium and plutonium, and their order, may be quite different, or they may vanish.", "r²SCAN puts the filled 5f levels of uranium and plutonium too high and the empty ones too low, so the real gap may be much wider than r²SCAN's.", "r²SCAN+rVV10 can choose the wrong magnetic order, or give one to a crystal that really has none."], "caution": "Some of these results are doubtful; see the notes after them.", "values": {"sites": {"K": {"Vzz_1e21_V_per_m2": -1.39, "asymmetry": 0.05, "Vzz_axis": "at 41° to its shortest bond (to S)", "isotope": "39K", "quadrupole_coupling_size_MHz": 2.03, "highest_NQR_line_MHz": 1.02}, "U": {"Vzz_1e21_V_per_m2": null}, "Pu": {"Vzz_1e21_V_per_m2": null}, "S1": {"Vzz_1e21_V_per_m2": -0.88, "asymmetry": 0.99, "isotope": "33S", "quadrupole_coupling_size_MHz": 1.48, "highest_NQR_line_MHz": 0.854}, "S2": {"Vzz_1e21_V_per_m2": -0.71, "asymmetry": 0.44, "isotope": "33S", "quadrupole_coupling_size_MHz": 1.18, "highest_NQR_line_MHz": 0.611}}}, "structure": {"cell": {"a": 7.064, "b": 12.334, "c": 7.683, "beta": 108.01}, "sites": [["K", "4g", 0, 0.1689, 0], ["U", "2c", 0, 0, 0.5], ["Pu", "4h", 0, 0.3336, 0.5], ["S", "4i", 0.2551, 0, 0.3012], ["S", "8j", 0.2284, 0.1647, 0.6989]], "relaxed_in": "r²SCAN+rVV10", "starting_structure": "a calculated one from the Alexandria database"}, "ground_state": {"method": "r²SCAN+rVV10", "program": "dft", "energy_above_hull_meV_per_atom": 33, "magnetic_order": "ferromagnetic", "kind_of_order_is_decided_in_this_method": false}, "notes_on_the_results": {"notes": ["In 10²¹ V/m², Vzz comes out as −5.63 (asymmetry 0.74) at U and +20.6 (asymmetry 0.13) at Pu. That isn't given as a value, since the f shell may be partly filled, and this calculation can't be relied on for which of its orbitals are filled.", "Where the asymmetry is near 1, Vzz's sign and axis say little.", "The remaining notes are on the crystal's structure and ground state.", "The magnetic order is undecided, since the lowest states are too close to rank with confidence.", "The magnetic order is in doubt, since the runs that ranked the orders may have filled the orbitals differently."]}, "run_times": {"this_property": ["r²SCAN+rVV10 single point with electric field gradients (11 atoms, 135 k-points, spin-polarised): 5.3 min on 16 vCPUs (Intel Xeon)."]}}